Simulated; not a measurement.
{"formula": "KTl(BH4)2", "space_group": "R-3m", "property": "spin–orbit splittings at the band edges", "method": {"name": "r²SCAN with spin–orbit coupling", "program": "dft", "known_error": "In our tests on 11 semiconductors with no atom heavier than tellurium, r²SCAN's split-off energies were typically 5% under the measured ones (in Carrier and Wei, arXiv:cond-mat/0403409), while its gaps are usually too narrow, and its spin splittings have had only one test against measurement (Sakano et al., arXiv:1205.3005)."}, "notes": ["The bands, and so the gap, were made self-consistent with spin–orbit coupling, with no atom moved.", "The crystal has an inversion, which with time reversal keeps every level twofold, so no band's spins are split.", "Coordinates of k are in the reciprocal axes of the conventional cell.", "The remaining notes are on the crystal's structure and ground state.", "The gap in r²SCAN is typically 20 to 30% too narrow, by our tests.", "With spin–orbit coupling a gap in r²SCAN is usually too narrow, so it needn't be nearer the real one than the gap without."], "values": {"r²SCAN_gap_without_the_coupling_eV": 4.77, "r²SCAN_gap_with_the_coupling_eV": 4.48, "valence_top_at": "zone-boundary point k = (0, 0, 1.5)", "conduction_bottom_at": "zone-boundary point k = (0, 0.5, 1)", "valence_spin_splitting_meV": 0, "valence_spin_splitting_coefficient_α_eV_Å": 0, "conduction_spin_splitting_meV": 0, "conduction_spin_splitting_coefficient_α_eV_Å": 0}, "structure": {"cell": {"a": 4.803, "c": 22.448}, "sites": [["K", "3a", 0, 0, 0], ["Tl", "3b", 0, 0, 0.5], ["B", "6c", 0, 0, 0.2541], ["H", "6c", 0, 0, 0.3087], ["H", "18h", 0.1386, 0.8614, 0.7645]], "relaxed_in": "r²SCAN", "starting_structure": "a calculated one, made by putting other elements into a structure from the Materials Project or the Crystallography Open Database and relaxing it with the learned potential PET-OMat"}, "ground_state": {"method": "r²SCAN", "program": "dft", "energy_above_hull_meV_per_atom": 3, "magnetic_order": "none"}, "notes_on_the_results": {"notes": ["Without the coupling, the conduction edge at the zone-boundary point k = (0, 0.5, 1) has three levels within 1.37 eV. With it, the second pair of levels there lies 1.33 eV higher than the first, and the third 1.66 eV higher. The closest fit to one threefold level has a split-off energy of 719 meV. That doesn't count as a value, since levels so far apart may be unrelated, and fit by chance.", "Without the coupling, the valence edge isn't a threefold level that lies clear of the other bands, so it gets no split-off energy."]}, "run_times": {"this_property": ["r²SCAN+SOC single point with band energies (12 atoms, 64 k-points, with a search for the band edges over many further k-points): 5 s on 16 vCPUs (Intel Xeon)."]}}